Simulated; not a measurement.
{"formula": "HfAu2Zn", "space_group": "P4/mmm", "property": "Mössbauer parameters", "of": {"nucleus": "197Au"}, "method": {"name": "r²SCAN", "program": "dft", "known_error": "Those of linear gold(I) were 11 to 38% too small, and those of square-planar gold(III) up to 1.9 mm/s off, most of all where the measured one is near zero. These runs use the DFT code's usual PAW data, as the ground state did."}, "notes": ["The hyperfine field rests on the calculated magnetic order, leaves out its orbital and dipolar parts, which can be as large, and isn't given as a value. It has hardly been tested at this nucleus, and may be several times off.", "Spin–orbit coupling is left out, which can move the gradients at and beside Hf and Au. In our tests it moved some heavy elements' by next to nothing, and Bi's in Bi₂Se₃ by over half.", "The gradients are those of the magnetic state, whose order, uneven filling of the orbitals or slight distortion can give a site a gradient or an asymmetry that the structure's symmetry forbids.", "The line was fitted to shifts from −1.47 to +2.45 mm/s, so one outside that range may be further off.", "The remaining notes are on the crystal's structure and ground state.", "r²SCAN can give a metal moments that are too large, or that the real one lacks, and can choose the wrong order."], "caution": "The crystal's structure or ground state is in some doubt; see the notes after the results.", "values": {"sites": {"Au": {"isomer_shift_mm_per_s": null, "quadrupole_splitting_mm_per_s": -0.9, "Vzz_1e21_V_per_m2": -8.45, "asymmetry": 0, "Vzz_axis": "along c", "contact_hyperfine_field_T": null}}}, "structure": {"cell": {"a": 3.161, "c": 6.963}, "sites": [["Hf", "1a", 0, 0, 0], ["Au", "2h", 0.5, 0.5, 0.2715], ["Zn", "1b", 0, 0, 0.5]], "relaxed_in": "r²SCAN", "starting_structure": "a calculated one from the Open Quantum Materials Database"}, "ground_state": {"method": "r²SCAN", "program": "dft", "energy_above_hull_meV_per_atom": 70, "magnetic_order": "ferromagnetic", "kind_of_order_is_decided_in_this_method": false}, "notes_on_the_results": {"notes": ["The parameters are for atoms at rest. Velocities are for the γ ray of 77.3 keV. The splitting has the sign of eQVzz, for the ground level's tabulated quadrupole moment Q of +547 mb (Stone, IAEA, INDC(NDS)-0833, 2021).", "At Au the isomer shift comes out as +4.08 mm/s.", "At Au the calculation gives a contact hyperfine field of −25.3 T, counted as positive along the crystal's net spin moment.", "By Löwdin's projections in the DFT code, Au's d orbitals hold 9.64 electrons, and dxy + dx²−y² − (dxz + dyz)/2 − dz² is +0.03, with z along the axis of Vzz. These counts move charge from anions to cations, so they compare only between sites with like neighbours, and to about 0.03 electron. A positive imbalance makes Vzz more positive, but uneven p orbitals, which aren't counted, often outweigh it.", "The isomer shift is against a source in Pt, from the density at the nucleus by a straight line that is fitted to the measured shifts of 12 sites. It misses those by nearly a fifth of their range, so the shift isn't given as a value.", "The remaining notes are on the crystal's structure and ground state.", "Another structure of this formula, one from the Materials Project in space group Fm-3m, lies 60 meV per atom below the crystal.", "The magnetic order is undecided, since the lowest states are too close to rank with confidence."]}, "run_times": {"this_property": ["r²SCAN single point with electric field gradients (4 atoms, 13,750 k-points, spin-polarised): 49 s on 16 vCPUs (Intel Xeon).", "r²SCAN single point with electric field gradients on a coarser k-mesh as a check (4 atoms, 5,408 k-points, spin-polarised): 3.9 min on 4 vCPUs (Intel Xeon).", "r²SCAN single point, 2 runs (4 atoms, 3,072 k-points, spin-polarised): 2.6 to 3.5 min each on 4 vCPUs (Intel Xeon).", "Together these used 53 vCPU-minutes."]}}